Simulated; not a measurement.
{"formula": "TaFeRuZn", "space_group": "F-43m", "property": "plasma frequency and Fermi velocity", "method": {"name": "r²SCAN", "program": "The DFT code and BoltzTraP2 26.3.1", "known_error": "In our tests on 28 metals, its plasma frequencies missed the measured ones by 13% in the median and were mostly too high, most of all in the magnets Fe and FeSn, at 1.7 and 2.6 times the measured."}, "notes": ["BoltzTraP2 interpolated the bands from 625 irreducible k-points. The sums over the Fermi surface are at 300 K, without spin–orbit coupling, averaged over magnetic domains. The plasma frequency is Drude's, unscreened. All electrons are taken to have one mean free path λ, which isn't calculated. Correlations that make electrons heavier are left out.", "These are the figures of the magnetic order that is given, and can change much with that order.", "The remaining notes are on the crystal's structure and ground state.", "r²SCAN puts the magnetic metals Cr, Fe and Co too low in energy beside many of their compounds, so one that has been made can seem unstable, most of all where that element is among its competing phases.", "r²SCAN can give a metal moments that are too large, or that the real one lacks, and can choose the wrong order."], "caution": "The crystal's structure or ground state is in some doubt; see the notes after the results.", "values": {"plasma_frequency_eV": 2.0, "rms_fermi_velocity_1e5_m_per_s": 2.56, "resistivity_times_mean_free_path_1e-16_ohm_m2": 36.8}, "structure": {"cell": {"a": 6.076}, "sites": [["Ta", "4a", 0, 0, 0], ["Fe", "4c", 0.25, 0.25, 0.25], ["Ru", "4d", 0.75, 0.75, 0.75], ["Zn", "4b", 0.5, 0.5, 0.5]], "relaxed_in": "r²SCAN", "starting_structure": "a calculated one from the Open Quantum Materials Database"}, "ground_state": {"method": "r²SCAN", "program": "dft", "energy_above_hull_meV_per_atom": 131, "magnetic_order": "antiferromagnetic"}, "notes_on_the_results": {"notes": ["On their own k-mesh, these sums have 0.33 states per eV and atom at the Fermi level.", "The remaining notes are on the crystal's structure and ground state.", "In its magnetic order, a distortion strains the crystal by up to 3.0%, which is averaged out in the structure that is given."]}, "run_times": {"this_property": ["r²SCAN single point with band energies, 8 runs (16 atoms, 1,024 k-points, spin-polarised): from 60 s (bands at 46 k-points) to 4.5 min (bands at 320 k-points) on 16 vCPUs, summing to 19 min.", "BoltzTraP2, band interpolation and Boltzmann transport, 4 runs (16 atoms, 24 bands): from 8 s (46 irreducible k-points) to 11 s (278 irreducible k-points) on 4 vCPUs (AMD EPYC), summing to 36 s.", "Together these used 5.1 vCPU-hours."]}}